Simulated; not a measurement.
{"formula": "Cs2MoO2S2", "space_group": "C2/c", "property": "electric field gradients and quadrupole couplings", "method": {"name": "r²SCAN+rVV10", "program": "dft", "known_error": "In our tests on 74 crystals, 83 quadrupole couplings of various elements lay typically 10% from the measured ones, and within 25% four times in five, though small ones can be far off."}, "notes": ["The gradients are for atoms at rest. Vzz is the tensor's principal value of largest size. A coupling is the size of eQVzz/h, for the isotope's tabulated quadrupole moment Q (Stone, IAEA, INDC(NDS)-0833, 2021).", "The remaining notes are on the crystal's structure and ground state.", "The gap in r²SCAN+rVV10 is typically 20 to 30% too narrow, by our tests."], "caution": "Some of these results are doubtful; see the notes after them.", "structure": {"cell": {"a": 11.605, "b": 7.685, "c": 9.777, "beta": 117.91}, "sites": [["Cs", "8f", 0.1976, 0.0598, 0.3364], ["Mo", "4e", 0, 0.5808, 0.25], ["O", "8f", 0.1403, 0.4529, 0.3177], ["S", "8f", 0.0132, 0.2506, 0.9416]], "relaxed_in": "r²SCAN+rVV10", "starting_structure": "a calculated one from the Materials Project"}, "values": {"sites": {"Cs": {"Vzz_1e21_V_per_m2": 3.72, "asymmetry": 0.57, "isotope": "133Cs", "quadrupole_coupling_size_MHz": 0.309, "highest_NQR_line_MHz": 0.064}, "Mo": {"Vzz_1e21_V_per_m2": -3.39, "asymmetry": 1.0, "isotope": "95Mo", "quadrupole_coupling_size_MHz": 1.8, "highest_NQR_line_MHz": 0.478}, "O": {"Vzz_1e21_V_per_m2": -1.82, "asymmetry": 0.09, "Vzz_axis": "at 78° to its shortest bond (to Mo)", "isotope": "17O", "quadrupole_coupling_size_MHz": 1.13, "highest_NQR_line_MHz": 0.337}, "S": {"Vzz_1e21_V_per_m2": 3.25, "asymmetry": 0.81, "isotope": "33S", "quadrupole_coupling_size_MHz": 5.45, "highest_NQR_line_MHz": 3.01}}}, "ground_state": {"method": "r²SCAN+rVV10", "program": "dft", "energy_above_hull_meV_per_atom": 0, "magnetic_order": "none"}, "notes_on_the_results": {"notes": ["Among the atoms of O, Vzz lies along 2 different directions.", "By Löwdin's projections, O's p orbital along the axis of Vzz holds 1.62 electrons, and the two across it 1.54 each on average. These counts move charge from anions to cations, so they compare only between sites with like neighbours, and to about 0.03 electron. In our tests an imbalance of under 0.2 electron followed the gradient poorly.", "Where the asymmetry is near 1, Vzz's sign and axis say little."]}, "run_times": {"this_property": ["r²SCAN+rVV10 single point with electric field gradients (14 atoms, 120 k-points): 11 s on 16 vCPUs (AMD EPYC).", "r²SCAN+rVV10 single point (14 atoms, 120 k-points): 16 s on 16 vCPUs (AMD EPYC).", "Together these used 7.2 vCPU-minutes."]}}